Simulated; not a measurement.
{"formula": "Na3MoO4Cl", "space_group": "P4/nmm", "property": "relaxed structure and ground state", "method": {"name": "AM05", "program": "VASP 6.6.1", "in_general": "The crystal is relaxed with density functional theory in VASP, a plane-wave PAW code, using AM05, a GGA functional, with spin. DFT starts from a learned potential's guess (PET-MAD or PET-OMat) where that lies near the starting structure, and from the starting structure too where the guess goes far. A few collinear magnetic orders are tried wherever a moment survives, and the relaxation keeps the starting symmetry unless such an order lowers it. All this is at 0 K, for perfectly ordered crystals, without zero-point energy, spin–orbit coupling, a Hubbard U or long-range dispersion forces. VASP gives the energies, forces and stresses, and our own optimiser moves the atoms and the cell, with the stress corrected for the finite cutoff."}, "structure": {"origin_choice": 2, "cell": {"a": 7.564, "c": 5.382}, "sites": [["Na", "2c", 0.25, 0.25, 0.3662], ["Na", "4d", 0, 0, 0], ["Mo", "2b", 0.75, 0.25, 0.5], ["O", "8i", 0.25, 0.5622, 0.3032], ["Cl", "2c", 0.25, 0.25, 0.8516]], "relaxed_in": "AM05", "starting_structure": "a measured one from the Crystallography Open Database", "before_relaxation": {"space_group": "P4/nmm", "origin_choice": 2, "cell": {"a": 7.494, "c": 5.341}, "sites": [["Na", "2c", 0.25, 0.25, 0.3642], ["Na", "4d", 0, 0, 0], ["Mo", "2b", 0.75, 0.25, 0.5], ["O", "8i", 0.25, 0.5616, 0.3025], ["Cl", "2c", 0.25, 0.25, 0.8478]]}}, "values": {"volume_Å3_per_atom": 17.11, "density_g_per_cm3": 2.85, "band_gap_eV": 4.42, "least_direct_gap_eV": 4.44, "magnetic_order": "none"}, "measured": ["Measured at an unlisted temperature: a = 7.494 Å and c = 5.341 Å (Han et al., Journal of Solid State Chemistry, 2016; COD 1561543). The relaxed volume is 2.7% larger. In the measured cell, the relaxed fractional coordinates put every atom within 0.02 Å of its measured place."], "notes_on_the_results": {"notes": ["Relaxed Na₃MoO₄Cl: space group P4/nmm, 18 atoms in the primitive cell, 17.11 Å³ per atom, 2.85 g/cm³", "Neighbours: Na1 has 4 O at 2.39 Å and 2 Cl at 2.61 and 2.77 Å [NaO₄Cl₂ octahedron, angles 82 to 98°]. Na2 has 4 O at 2.54 Å and 2 Cl at 2.79 Å [NaO₄Cl₂ octahedron, angles 79 to 101°]. Mo has 4 O at 1.77 Å [MoO₄ tetrahedron]. O has 1 Mo at 1.77 Å and 3 Na (1 at 2.39 and 2 at 2.54 Å). Cl has 6 Na (1 at 2.61, 1 at 2.77 and 4 at 2.79 Å). The shortest Na–Na distance is 3.32 Å and Na–Mo 3.79 Å.", "Elemental O couldn't be calculated in AM05, so there is no formation energy.", "Elemental Cl couldn't be calculated in AM05, so there is no formation energy.", "Magnetism: no moments survive from a start with parallel spins.", "Band gap (AM05): 4.42 eV, indirect, from A to Γ. The least direct gap is 4.44 eV, at Γ."]}, "run_times": {"this_calculation": ["VASP, AM05 single point, 2 runs (18 atoms): 36 s (16 k-points, spin-polarised, light settings) and 70 s (72 k-points) on 32 vCPUs.", "The learned potential PET-OMat, finite-difference Hessian to precondition DFT's relaxation (18 atoms): 10 s on 4 vCPUs (AMD EPYC).", "VASP, AM05 relaxation (18 atoms, 16 k-points, 4 steps): 3.9 min on 32 vCPUs (AMD EPYC).", "VASP, AM05 single point with band energies (18 atoms, 45 k-points, bands at 62 k-points): 61 s on 32 vCPUs (Intel Xeon).", "Together these used 3.6 vCPU-hours."]}}